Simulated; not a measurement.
{"formula": "Y4GaGeN", "space_group": "Cmcm", "property": "plasma frequency and Fermi velocity", "method": {"name": "r²SCAN", "program": "The DFT code and BoltzTraP2 26.3.1", "known_error": "In our tests on 28 metals, its plasma frequencies missed the measured ones by 13% in the median and were mostly too high, most of all in the magnets Fe and FeSn, at 1.7 and 2.6 times the measured."}, "notes": ["BoltzTraP2 interpolated the bands from 754 irreducible k-points. The sums over the Fermi surface are at 300 K, without spin–orbit coupling. The plasma frequency is Drude's, unscreened. All electrons are taken to have one mean free path λ, which isn't calculated. Correlations that make electrons heavier are left out."], "caution": "Some of these results are doubtful; see the notes after them.", "structure": {"cell": {"a": 6.491, "b": 15.372, "c": 6.49}, "sites": [["Y", "4c", 0, 0.0813, 0.25], ["Y", "4c", 0, 0.4198, 0.25], ["Y", "8d", 0.25, 0.25, 0], ["Ga", "4c", 0, 0.6133, 0.25], ["Ge", "4c", 0, 0.8876, 0.25], ["N", "4c", 0, 0.248, 0.25]], "relaxed_in": "r²SCAN", "starting_structure": "a calculated one from the Alexandria database"}, "values": {"plasma_frequency_eV": 1.34, "rms_fermi_velocity_1e5_m_per_s": 3.8, "resistivity_times_mean_free_path_1e-16_ohm_m2": 115, "lowest_plasma_frequency_eV": 1.13, "highest_plasma_frequency_eV": 1.67, "resistivity_times_mean_free_path_along_best_axis_1e-16_ohm_m2": 83.9, "resistivity_times_mean_free_path_along_worst_axis_1e-16_ohm_m2": 144}, "ground_state": {"method": "r²SCAN", "program": "dft", "energy_above_hull_meV_per_atom": 69, "magnetic_order": "none"}, "notes_on_the_results": {"notes": ["The plasma frequency is 1.67 eV along b, 1.15 along c and 1.13 along a, with a root mean square of 1.34. On their own k-mesh, these sums have 0.11 states per eV and atom at the Fermi level.", "The resistivity times λ is 83.9 × 10⁻¹⁶ Ω m² along b, 138 along c and 144 along a, with a harmonic mean of 115.", "In this method it has few carriers, whose number rests on a slight overlap of the bands, so these figures are only rough.", "The remaining notes are on the crystal's structure and ground state.", "The ground state's bands, in r²SCAN, touch or overlap only slightly, and that functional can close a real gap."]}, "run_times": {"this_property": ["r²SCAN single point with band energies, 7 runs (14 atoms, 144 k-points): from 11 s (bands at 117 k-points) to 35 s (bands at 320 k-points) on 16 vCPUs, summing to 2.5 min.", "BoltzTraP2, band interpolation and Boltzmann transport, 4 runs (14 atoms, 7 bands): from 2 s (50 irreducible k-points) to 6 s (754 irreducible k-points) on 4 vCPUs (AMD EPYC), summing to 14 s.", "Together these used 40 vCPU-minutes."]}}